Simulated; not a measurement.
{"formula": "Li2PbUSe4", "space_group": "P2/m", "property": "band gap", "method": {"name": "HSE06, without phonons or spin–orbit coupling", "program": "dft", "known_error": "We have no test on such magnets, and in our tests on four magnetic dioxides of actinides HSE06 missed the measured gap by 0.3 eV on average."}, "notes": ["Whether the gap is direct is judged in the zone of the magnetic cell, which is twice as large as the crystal's primitive cell and folds its bands.", "Spin–orbit coupling, which is left out, may narrow this gap.", "In our tests on 186 insulators with lead, it took 0.3 eV off the gap in the median, and up to 1.4.", "HSE06 with spin–orbit coupling isn't set up here for magnets.", "The remaining notes are on the crystal's structure and ground state.", "A partly filled 5f shell has several states in r²SCAN, and a calculation can end in one that is up to 0.1 eV per atom above the lowest, with another gap and another ranking of the magnetic orders.", "The ground state's moments on uranium are the spins alone, without the orbital moments that spin–orbit coupling brings. The real moments on uranium, and their order, may be quite different, or they may vanish.", "r²SCAN puts the filled 5f levels of uranium too high and the empty ones too low, so the real gap may be much wider than r²SCAN's.", "r²SCAN can choose the wrong magnetic order, or give one to a crystal that really has none."], "caution": "The crystal's structure or ground state is in some doubt; see the notes after the results.", "structure": {"cell": {"a": 6.918, "b": 4.175, "c": 7.37, "beta": 110.68}, "sites": [["Li", "1a", 0, 0, 0], ["Li", "1f", 0, 0.5, 0.5], ["Pb", "1e", 0.5, 0.5, 0], ["U", "1g", 0.5, 0, 0.5], ["Se", "2m", 0.2441, 0, 0.7201], ["Se", "2n", 0.244, 0.5, 0.2594]], "relaxed_in": "r²SCAN", "starting_structure": "a calculated one from the Alexandria database"}, "values": {"band_gap_eV": 1.72, "gap_type": "indirect", "least_direct_gap_eV": 1.77, "band_gap_with_spin_orbit_eV": null}, "ground_state": {"method": "r²SCAN", "program": "dft", "energy_above_hull_meV_per_atom": 29, "band_gap_eV": 0.59, "magnetic_order": "antiferromagnetic", "kind_of_order_is_decided_in_this_method": false}, "notes_on_the_results": {"notes": ["The remaining notes are on the crystal's structure and ground state.", "The magnetic order is undecided, since the lowest states are too close to rank with confidence.", "The gap depends on the order: in r²SCAN and on the same k-points, another state, with a net moment of 2.0 μB per formula unit, has a gap that is 0.05 eV narrower."]}, "run_times": {"this_property": ["HSE06 single point with band energies, 2 runs (16 atoms, 18 k-points, bands at 6 k-points, spin-polarised): 16 to 37 min each on 16 vCPUs (Intel Xeon).", "PBEsol+U single point, 3 runs (16 atoms, 8 k-points, spin-polarised): 30 s to 4.2 min each on 4 vCPUs (Intel Xeon), summing to 5.7 min.", "PBEsol+U search for the lowest filling of the orbitals (16 atoms, 8 k-points, spin-polarised, light settings): 14 min on 4 vCPUs (Intel Xeon).", "Together these used 15 vCPU-hours."]}}